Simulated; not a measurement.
{"formula": "FeSb(PO4)2", "space_group": "P2_1/m", "property": "phonon spectrum", "method": {"name": "harmonic phonons by finite displacements in r²SCAN+U+rVV10", "program": "Our DFT code for the forces and phonopy 4.13 for the interpolation, with our own scripts for the force constants and sums", "known_error": "In our tests of r²SCAN, 11 of 136 crystals with a measured structure had an imaginary mode, and in 7 crystals whose lowest mode was at 20i to 73i cm⁻¹, VASP's lay within 9 cm⁻¹ of it."}, "notes": ["The force constants are from frozen waves at 8 distinct wavevectors, on a superlattice that is at least 9 Å across.", "Its magnetic state has less symmetry than its space group, as has any distortion that comes with it, which can split modes, and where it makes two kinds of one named point, the softer is listed.", "The LO–TO splitting is from Born charges and ε∞ found by perturbation theory in our DFT code with PBEsol+U, on the crystal as relaxed in PBEsol+U, with a U of 3.5 eV on Fe, so the longitudinal modes and the highest frequency are less sure than the rest.", "The optical frequencies at Γ are without the shift of the longitudinal modes.", "The zone's boundary is listed only where a wave doubles the cell.", "A negative frequency is an imaginary one.", "Wavevectors q are in the reciprocal axes of the conventional cell.", "The values leave out spin–orbit coupling.", "The remaining notes are on the crystal's structure and ground state.", "In our tests on oxides, the gap in r²SCAN with a U missed measured ones by 0.5 eV on average, and was about as often too wide as too narrow.", "r²SCAN+U+rVV10 can choose the wrong magnetic order, or give one to a crystal that really has none."], "caution": "Some of these results are doubtful; see the notes after them.", "values": {"has_imaginary_modes": true, "most_imaginary_frequency_cm-1": -25, "most_imaginary_at": "q = (1/2, 0, 0)", "highest_frequency_cm-1": 1205, "optical_frequencies_at_gamma_cm-1": [19, 72, 84, 97, 104, 117, 120, 134, 137, 164, 165, 181, 184, 192, 193, 196, 200, 224, 229, 234, 246, 258, 260, 274, 282, 283, 299, 307, 309, 312, 333, 335, 358, 361, 394, 402, 402, 474, 487, 503, 505, 510, 515, 524, 526, 529, 540, 582, 596, 615, 618, 686, 696, 958, 959, 959, 959, 967, 974, 977, 980, 990, 997, 1049, 1070, 1071, 1098, 1102, 1203], "highest_longitudinal_frequency_at_gamma_cm-1": 1204, "frequencies_at_zone_boundary_cm-1": {"q = (1/2, 0, 0)": [-25, 65, 72, 81, 96, 97, 100, 105, 115, 118, 145, 148, 162, 177, 192, 192, 201, 206, 208, 211, 224, 226, 227, 238, 244, 245, 254, 265, 270, 300, 305, 311, 328, 341, 347, 353, 359, 395, 409, 410, 478, 480, 505, 516, 518, 518, 524, 525, 538, 543, 582, 585, 630, 640, 682, 701, 955, 960, 961, 961, 972, 974, 986, 987, 1000, 1015, 1048, 1065, 1074, 1122, 1148, 1156], "q = (0, 0, 1/2)": [9, 37, 46, 61, 72, 90, 92, 107, 112, 114, 129, 151, 156, 173, 173, 174, 190, 199, 204, 208, 216, 228, 238, 241, 243, 266, 273, 281, 296, 299, 300, 308, 324, 324, 336, 387, 395, 398, 405, 408, 471, 484, 504, 504, 513, 514, 528, 529, 532, 540, 583, 596, 616, 621, 696, 699, 958, 959, 959, 962, 972, 974, 979, 980, 991, 998, 1052, 1070, 1091, 1100, 1203, 1205], "q = (1/2, 0, 1/2)": [23, 71, 79, 83, 87, 98, 110, 118, 119, 122, 129, 162, 166, 173, 178, 196, 197, 198, 210, 214, 218, 222, 235, 238, 239, 247, 253, 267, 270, 291, 305, 311, 316, 320, 348, 380, 380, 397, 405, 411, 462, 489, 504, 517, 517, 517, 526, 528, 535, 537, 584, 585, 631, 641, 678, 706, 955, 959, 961, 961, 972, 974, 986, 988, 999, 1015, 1050, 1065, 1082, 1114, 1139, 1164], "q = (0, 1/2, 0)": [68, 68, 72, 72, 96, 96, 112, 112, 140, 140, 153, 153, 165, 165, 183, 184, 198, 198, 210, 210, 220, 220, 241, 241, 254, 254, 281, 281, 296, 297, 327, 327, 342, 342, 370, 370, 396, 396, 406, 407, 477, 477, 495, 495, 515, 515, 527, 528, 557, 557, 590, 590, 620, 620, 677, 677, 951, 951, 952, 952, 990, 990, 994, 994, 1020, 1020, 1066, 1066, 1093, 1093, 1139, 1139], "q = (1/2, 1/2, 0)": [71, 71, 99, 99, 114, 114, 131, 131, 147, 147, 157, 158, 167, 167, 178, 178, 189, 190, 207, 207, 225, 225, 230, 230, 243, 243, 275, 275, 288, 289, 324, 324, 347, 347, 360, 360, 405, 405, 408, 408, 473, 473, 507, 507, 514, 514, 524, 524, 550, 550, 587, 587, 632, 632, 676, 676, 949, 949, 957, 957, 988, 988, 992, 992, 1015, 1015, 1059, 1059, 1104, 1104, 1144, 1144], "q = (0, 1/2, 1/2)": [75, 75, 76, 76, 94, 94, 104, 104, 140, 140, 160, 160, 170, 171, 186, 186, 192, 192, 203, 203, 222, 222, 226, 226, 260, 260, 271, 271, 296, 297, 323, 323, 354, 354, 382, 382, 397, 397, 405, 405, 474, 474, 500, 500, 514, 514, 528, 528, 552, 552, 588, 588, 622, 622, 678, 678, 951, 951, 952, 952, 990, 990, 997, 997, 1002, 1002, 1075, 1075, 1111, 1112, 1129, 1129], "q = (1/2, 1/2, 1/2)": [76, 76, 95, 95, 117, 117, 135, 135, 148, 148, 155, 155, 174, 174, 176, 177, 191, 191, 202, 203, 218, 218, 235, 235, 243, 243, 269, 269, 283, 284, 326, 327, 337, 337, 380, 380, 403, 403, 406, 406, 474, 474, 505, 506, 516, 516, 524, 524, 545, 545, 588, 588, 632, 632, 677, 677, 950, 950, 955, 955, 988, 988, 993, 993, 1015, 1015, 1060, 1060, 1103, 1103, 1144, 1144]}, "dispersion_cm-1": {"(ζ, 0, 0)": {"ζ = 0": [0, 0, 0, 19, 72, 84, 97, 104, 120, 134, 137, 146, 164, 167, 181, 184, 192, 193, 196, 201, 224, 229, 234, 258, 259, 265, 274, 282, 283, 299, 307, 309, 313, 335, 339, 361, 394, 402, 402, 403, 474, 493, 503, 508, 510, 515, 524, 526, 532, 540, 582, 596, 615, 631, 694, 696, 958, 959, 959, 959, 974, 977, 980, 982, 995, 997, 1049, 1071, 1096, 1102, 1147, 1204], "ζ = 1/4*": [-25, 30, 50, 74, 89, 101, 104, 108, 120, 121, 134, 145, 171, 171, 180, 186, 198, 207, 208, 209, 214, 222, 235, 245, 250, 258, 262, 273, 277, 299, 302, 309, 313, 323, 342, 375, 392, 395, 403, 409, 469, 491, 504, 509, 516, 519, 522, 525, 534, 539, 582, 587, 622, 639, 686, 703, 955, 959, 960, 960, 973, 978, 983, 984, 999, 1003, 1048, 1072, 1082, 1115, 1150, 1177], "ζ = 7/24*": [-26, 40, 55, 81, 91, 98, 104, 110, 120, 121, 135, 145, 173, 173, 182, 187, 196, 205, 210, 211, 218, 220, 234, 245, 245, 254, 260, 271, 274, 298, 303, 309, 313, 326, 344, 372, 387, 395, 404, 410, 469, 489, 504, 510, 517, 519, 522, 525, 535, 539, 582, 587, 623, 640, 684, 703, 955, 959, 960, 960, 972, 977, 984, 985, 1000, 1006, 1048, 1071, 1079, 1118, 1150, 1170], "ζ = 1/2": [-25, 65, 72, 81, 96, 97, 100, 105, 115, 118, 145, 148, 162, 177, 192, 192, 201, 206, 208, 211, 224, 226, 227, 238, 244, 245, 254, 265, 270, 300, 305, 311, 328, 341, 347, 353, 359, 395, 409, 410, 478, 480, 505, 516, 518, 518, 524, 525, 538, 543, 582, 585, 630, 640, 682, 701, 955, 960, 961, 961, 972, 974, 986, 987, 1000, 1015, 1048, 1065, 1074, 1122, 1148, 1156]}, "(0, ζ, 0)": {"ζ = 0": [0, 0, 0, 19, 72, 84, 97, 104, 117, 120, 134, 137, 165, 181, 182, 192, 193, 196, 200, 223, 229, 234, 240, 246, 258, 266, 282, 283, 299, 300, 309, 312, 322, 333, 358, 361, 368, 394, 402, 406, 474, 487, 503, 505, 510, 524, 526, 529, 540, 547, 582, 596, 615, 618, 686, 696, 959, 959, 959, 967, 972, 977, 980, 990, 997, 1044, 1049, 1070, 1071, 1098, 1102, 1203], "ζ = 1/12*": [-16, 11, 31, 40, 72, 87, 94, 108, 117, 122, 137, 138, 167, 175, 184, 187, 191, 198, 203, 221, 229, 234, 240, 244, 254, 269, 282, 282, 298, 299, 312, 318, 323, 334, 358, 362, 370, 395, 401, 406, 474, 486, 500, 505, 513, 521, 523, 534, 540, 548, 583, 595, 616, 618, 685, 695, 956, 959, 959, 968, 969, 981, 983, 991, 997, 1041, 1052, 1070, 1072, 1098, 1103, 1200], "ζ = 1/4*": [27, 36, 76, 77, 82, 92, 102, 108, 122, 136, 144, 154, 156, 180, 181, 183, 184, 199, 210, 215, 221, 234, 239, 240, 247, 271, 276, 285, 294, 299, 320, 329, 330, 350, 357, 365, 380, 397, 400, 406, 473, 483, 494, 502, 513, 520, 522, 536, 546, 552, 585, 594, 618, 618, 681, 688, 951, 954, 956, 959, 977, 990, 990, 996, 1000, 1033, 1059, 1070, 1080, 1098, 1110, 1180], "ζ = 1/2": [68, 68, 72, 72, 96, 96, 112, 112, 140, 140, 153, 153, 165, 165, 183, 184, 198, 198, 210, 210, 220, 220, 241, 241, 254, 254, 281, 281, 296, 297, 327, 327, 342, 342, 370, 370, 396, 396, 406, 407, 477, 477, 495, 495, 515, 515, 527, 528, 557, 557, 590, 590, 620, 620, 677, 677, 951, 951, 952, 952, 990, 990, 994, 994, 1020, 1020, 1066, 1066, 1093, 1093, 1139, 1139]}, "(0, 0, ζ)": {"ζ = 0": [0, 0, 0, 19, 72, 84, 97, 104, 120, 133, 134, 137, 164, 168, 181, 184, 192, 193, 197, 200, 224, 229, 234, 248, 258, 260, 274, 282, 283, 299, 307, 309, 323, 335, 337, 361, 394, 402, 402, 407, 474, 490, 503, 505, 510, 515, 524, 526, 535, 540, 584, 596, 615, 620, 696, 697, 958, 959, 959, 962, 973, 974, 977, 980, 992, 997, 1049, 1071, 1090, 1102, 1199, 1204], "ζ = 5/24*": [-16, 20, 36, 40, 72, 79, 95, 107, 118, 128, 132, 141, 163, 166, 180, 183, 191, 193, 198, 204, 223, 229, 232, 245, 254, 264, 273, 282, 287, 299, 306, 307, 322, 331, 335, 373, 395, 400, 404, 408, 473, 488, 503, 504, 512, 514, 525, 526, 535, 540, 584, 596, 616, 620, 696, 698, 958, 959, 959, 962, 973, 974, 977, 980, 991, 997, 1050, 1071, 1090, 1101, 1201, 1205], "ζ = 1/4*": [-15, 24, 39, 46, 73, 78, 94, 108, 117, 126, 131, 143, 162, 167, 179, 182, 191, 194, 198, 206, 221, 229, 233, 244, 252, 265, 273, 282, 288, 299, 305, 307, 322, 330, 335, 376, 395, 400, 404, 408, 472, 487, 503, 504, 513, 514, 526, 527, 534, 540, 584, 596, 616, 620, 696, 698, 958, 959, 959, 962, 973, 974, 978, 980, 991, 998, 1051, 1071, 1090, 1101, 1201, 1205], "ζ = 1/2": [9, 37, 46, 61, 72, 90, 92, 107, 112, 114, 129, 151, 156, 173, 173, 174, 190, 199, 204, 208, 216, 228, 238, 241, 243, 266, 273, 281, 296, 299, 300, 308, 324, 324, 336, 387, 395, 398, 405, 408, 471, 484, 504, 504, 513, 514, 528, 529, 532, 540, 583, 596, 616, 621, 696, 699, 958, 959, 959, 962, 972, 974, 979, 980, 991, 998, 1052, 1070, 1091, 1100, 1203, 1205]}}, "density_of_states": {"bin_width_cm-1": 100, "percent_of_modes": [8, 17, 17, 11, 7, 13, 5, 0, 0, 12, 6, 4, 0], "percent_imaginary": 0.1}, "mean_frequency_cm-1": null, "zero_point_energy_meV_per_atom": null, "vibrational_entropy_J_per_K_mol_atoms": null, "isochoric_heat_capacity_J_per_K_mol_atoms": null}, "structure": {"cell": {"a": 4.86, "b": 6.319, "c": 9.874, "beta": 99.29}, "sites": [["Fe", "2e", 0.1522, 0.25, 0.2087], ["Sb", "2e", 0.2713, 0.25, 0.6723], ["P", "2e", 0.7583, 0.25, 0.3966], ["P", "2e", 0.854, 0.25, 0.8918], ["O", "2e", 0.1538, 0.25, 0.8553], ["O", "2e", 0.442, 0.25, 0.3724], ["O", "2e", 0.8603, 0.25, 0.5501], ["O", "2e", 0.8852, 0.25, 0.0479], ["O", "4f", 0.1166, 0.5678, 0.6798], ["O", "4f", 0.3025, 0.55, 0.1694]], "relaxed_in": "r²SCAN+U+rVV10 (U = 2.5 eV on Fe)", "starting_structure": "a calculated one from the Materials Project"}, "ground_state": {"method": "r²SCAN+U+rVV10", "program": "our DFT code", "energy_above_hull_meV_per_atom": 44, "magnetic_order": "antiferromagnetic"}, "notes_on_the_results": {"notes": ["There are imaginary modes at 1 of the 8 wavevectors that were calculated. The lowest calculated mode is 25i cm⁻¹ at q = (1/2, 0, 0). It has 90% of its kinetic energy on O. O moves furthest. So the crystal would probably distort at 0 K, unless zero-point motion prevents it. Heat can make such a structure stable, which harmonic phonons can't show.", "The sums over the modes don't count as values, since they need every mode to be real. With every imaginary mode taken as a real one of the same size, the sums over the zone give a mean frequency of 476 cm⁻¹, a zero-point energy of 88.5 meV per atom, and at 298 K an entropy of 17.2 and a heat capacity of 16.5 J/(K·mol of atoms). The lowest gap in the spectrum runs from 428 to 462 cm⁻¹.", "The forces are those of its calculated antiferromagnetic order at 0 K.", "The dispersion's lines are in the reciprocal axes of the conventional cell, and run from Γ up to the wave that doubles the primitive cell. A point with * is interpolated, which is least sure for the lowest branches, and can make a real mode imaginary. At ζ = 0 the longitudinal modes have their shift for that direction. On a superlattice under 10 Å across, a low mode with * can be off by half or more, as one was in our test of HfVGe. A mode with * that lies below the lowest calculated one may be the interpolation's own error. The moments make some equivalent directions unlike. Each line is only one of those, and its indices don't say which.", "The remaining notes are on the crystal's structure and ground state.", "The crystal's relaxation moved far from the starting structure.", "The crystal's strongest bonds, judged by their lengths, formed layers before its relaxation, and now form a three-dimensional network."]}, "run_times": {"this_property": ["Our DFT code, r²SCAN+U+rVV10 single point, 334 runs (spin-polarised): from 19 s (48 atoms, 48 k-points) to 5.3 min (96 atoms, 24 k-points) on 16 vCPUs, summing to 11 h.", "Our DFT code, PBEsol+U single point, 2 runs (48 atoms, spin-polarised): 14 s (20 k-points) and 93 s (72 k-points) on 16 vCPUs (Intel Xeon).", "Our DFT code, PBEsol+U relaxation (48 atoms, 20 k-points, spin-polarised, 13 steps): 57 s on 16 vCPUs (Intel Xeon).", "Our DFT code, PBEsol+U single point with band energies, 3 runs (48 atoms, 72 k-points, spin-polarised): from 1.9 min (bands at 15 k-points) to 2.8 min (bands at 102 k-points) on 16 vCPUs (Intel Xeon), summing to 6.8 min.", "Our DFT code, PBEsol+U DFPT permittivity and Born charges with their ground state (48 atoms, 30 k-points, further k-points of its own for the field's response, spin-polarised): 3.7 min on 16 vCPUs (AMD EPYC).", "phonopy, phonon spectrum and thermal properties from given force constants (24 atoms): 10 s on 4 vCPUs (AMD EPYC).", "phonopy, phonon density of states from given force constants (24 atoms): 4 s on 4 vCPUs (AMD EPYC).", "phonopy, phonon dispersion from given force constants (24 atoms): 2 s on 4 vCPUs (AMD EPYC).", "Together these used 177 vCPU-hours."]}}